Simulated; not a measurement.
{"step": "CH3* → CH2* + H*", "covered_by": "CH3*, 6 in the cell, or 5.2 a nm²", "face": "NiSi(111)", "about": "Part of a network of reactions for the thermal atomic layer deposition of NiSi on itself. The slab was cut from the crystal at rev-vdW-DF2's lattice (a = 5.156, b = 3.364, c = 5.600 Å), and is 8.2 Å thick, with its lowest 57% of atoms held and Ni and Si outermost. In rev-vdW-DF2 it had the lowest surface energy, by only 1 to 3%, of 39 endings of 9 low-index faces that aren't polar, each in its smallest cell, at chemical potentials midway between those of the film's equilibria with its two neighbouring solids. In rev-vdW-DF2's tests of this slab with Cl, CO and an adatom, a finer k-mesh than the energies' moved an energy of adsorption by up to 0.01 eV (0.8%), a wider cell (where the site was the same) by 0.009 eV (0.7%), and more held layers by 0.03 eV (2.3%), where the percentages are of those energies' mean size.", "method": "Plane-wave PAW DFT in our DFT code. rev-vdW-DF2 made the structures and vibrations, from starts that learned potentials proposed, and r²SCAN+rVV10, optB88-vdW and RPBE are single points on those structures. optB88-vdW is close kin to rev-vdW-DF2, so their agreement shows little. RPBE has no dispersion, so it binds large fragments too weakly, to the slab and to each other. A star marks what is adsorbed. Energies are electronic, with no zero-point energy unless they say so. PET-MAD ran with D3 dispersion. The slab is Ni42Si48, with its lowest 51 atoms held, in a cell of 1.16 nm² by 25 Å, with a dipole correction. Its k-mesh is 2×2 shifted for structures and 3×3 shifted for energies, which are extrapolated from a Gaussian smearing of 0.2 eV. Each energy had a search for lower electronic states. rev-vdW-DF2's also tested for a magnet, and the other methods have spin only where it found one. In a bond or a structure the slab's atoms are marked (s) and the layer's (l), and z is from the slab's highest atom under the layer alone. Atoms count as bonded within 1.22 times the sum of their covalent radii plus 0.1 Å, and hollows of different stacking aren't told apart. Wavenumbers are with the slab held still, so by the reduced mass the stretch of a bond to one of its atoms is too low, by up to about half where that atom is much the lighter. The layer is held still too, so the stretch of a heavy atom's bond to one of its light atoms can be several times too low. The layer's copies are spectators, and whatever the equation names is added to them. Every structure has that same count, which stay whole on the slab but are arranged anew, and its energy is taken against the layer alone, as its own search arranged it, which needn't be the lowest way. What is added can squeeze the spectators into the rest of a small cell, which can cost more than on a wide face at this coverage. Only a metal atom that is added, bare or in a complex, may bond to spectators, and not if one of its ligands is their like. Any other bond to one counts as another species, and so as another step. Whether such a layer would form, or last at a process's temperature, isn't tested here. Each reactant and product is at its lowest found, in a cell of its own with the whole layer.", "the_layer_alone_in_rev-vdW-DF2": {"copies_by_their_bonds": {"C to 1 Si": 6}}, "search": "The learned potential PET-MAD began 18 scans and 40 guesses with the bonds half made, tried tops in 112 further arrangements of the spectators, and refined the lowest. DFT tried 3 of its lowest paths, and a lower one may exist. Moves between sites, of the spectators too, are taken to be faster than the step.", "known_errors": ["Against 15 barriers of small molecules on Ru, Rh, Ir and NiAl, derived from measurements (three are those of functionals that match molecular beams, one of them RPBE), the mean absolute error was 0.41 eV (46% of the mean size) in rev-vdW-DF2, 0.50 (55%) in r²SCAN+rVV10, 0.35 (39%) in optB88-vdW and 0.16 (18%) in RPBE. On average rev-vdW-DF2 put the 7 from the gas 0.56 eV (77%) too low, the 5 splittings on the surface 0.29 eV (31%) too low and the 3 recombinations 0.28 eV (22%) too high. In rev-vdW-DF2, 29 differences between them of over 0.2 eV (0.87 on average) were 58% off, and 86% had the right sign. So rev-vdW-DF2 missed our pass mark (0.2 eV and 25%, with differences under 50% off and 85% right in sign). RPBE met it. Trends between faces are barely tested. No measured case had a halogen, a precursor or a large ligand, or was on Mo or a silicide.", "That check is of clean faces. Among spectators only two values were checked, water's binding among O on Ru and CO's barrier to burning among O on Rh (with 0.44 of a layer, against the measured 0.5), and the mean absolute error was 0.18 eV (20% of the mean size) in rev-vdW-DF2, 0.33 (37%) in r²SCAN+rVV10, 0.18 (21%) in optB88-vdW and 0.27 (30%) in RPBE. These are too few for a pass.", "A lower arrangement may exist. A fragment that is no step's reactant has seldom had such a start.", "Of 161 random states and tops on covered faces, a search twice as long from another seed found one lower by over 0.1 eV for 29 (18%), by 1.12 eV at most, and only a higher one for 25. It found one for 1 of the 2 that had none.", "In 14 random cases with no spin in the narrower cells, VASP's r²SCAN+rVV10 gave the saddles' heights over their two ends within 0.008 eV of this program's on average (1.0% of their mean size), and 0.04 eV at worst."], "outcome": "The top is a saddle that was converged on DFT's forces, with a negative curvature along its mode. DFT relaxations from its two sides gave the structures before and after it. Those could stop at 0.05 eV/Å, so either may be a shelf and no true minimum.", "top_above_the_reactants_eV": {"covered": {"rev-vdW-DF2": 0.78, "r²SCAN+rVV10": 0.81, "optB88-vdW": 0.83, "RPBE": 0.85, "range": "0.07 eV, 9% of their mean size (0.05 eV without RPBE)"}, "clean": {"rev-vdW-DF2": 1.48, "r²SCAN+rVV10": 1.51, "optB88-vdW": 1.56, "RPBE": 1.59}}, "top_above_the_products_eV": {"covered": {"rev-vdW-DF2": 0.41, "r²SCAN+rVV10": 0.51, "optB88-vdW": 0.41, "RPBE": 0.4, "range": "0.11 eV, 25% of their mean size (0.10 eV without RPBE)"}, "clean": {"rev-vdW-DF2": 1.31, "r²SCAN+rVV10": 1.45, "optB88-vdW": 1.39, "RPBE": 1.27}}, "reaction_energy_eV": {"covered": {"rev-vdW-DF2": 0.37, "r²SCAN+rVV10": 0.3, "optB88-vdW": 0.42, "RPBE": 0.45, "range": "0.15 eV, 39% of their mean size (0.12 eV without RPBE)", "signs": "agree"}, "clean": {"rev-vdW-DF2": 0.17, "r²SCAN+rVV10": 0.06, "optB88-vdW": 0.18, "RPBE": 0.32}}, "rise_of_the_top_from_the_clean_face_eV": {"rev-vdW-DF2": 0.49, "r²SCAN+rVV10": 0.53, "optB88-vdW": 0.47, "RPBE": 0.72, "range": "0.25 eV, 45% of their mean size (0.06 eV without RPBE)", "signs": "agree"}, "rates": {"about": "By transition-state theory, at kT/h over the highest in free energy of the top and the two sides, with no tunnelling, diffusion or count of equivalent paths. Where two fragments meet, a constant is per site, and is to be multiplied by both coverages. The adsorbate's atoms vibrate harmonically on a rigid slab, with imaginary modes and those under 50 cm⁻¹ raised to that, which understates the entropy of what is loosely bound. They leave out the layer's own vibrations and the entropy of its arrangements.", "°C": [200, 300, 400], "forward": {"rev-vdW-DF2_zero_point_change_to_the_top_eV": -0.11, "rev-vdW-DF2_prefactor_over_the_top_at_300_°C_per_s": "5.1e+12", "log10_rate_constant_per_s": {"rev-vdW-DF2": [5.5, 6.8, 7.7], "r²SCAN+rVV10": [5.1, 6.5, 7.4], "optB88-vdW": [5.0, 6.4, 7.3], "RPBE": [4.7, 6.1, 7.1], "range": [0.8, 0.7, 0.6], "range_without_RPBE": [0.5, 0.4, 0.4]}}, "backward": {"rev-vdW-DF2_zero_point_change_to_the_top_eV": -0.01, "rev-vdW-DF2_prefactor_over_the_top_at_300_°C_per_s": "1.3e+13", "log10_rate_constant_per_s": {"rev-vdW-DF2": [8.8, 9.6, 10.1], "r²SCAN+rVV10": [7.7, 8.7, 9.4], "optB88-vdW": [8.8, 9.6, 10.2], "RPBE": [8.9, 9.7, 10.2], "range": [1.2, 1.0, 0.8], "range_without_RPBE": [1.1, 0.9, 0.8]}}}, "in_rev-vdW-DF2": {"apart": {"CH3*": "C to 1 Ni and 1 Si", "CH2*": "C to 2 Si", "H*": "H to 1 Ni and 1 Si"}, "along_the_path": {"before": {"eV_against_the_top_on_the_structures_mesh": -0.78, "parting_C1–H3_Å": 1.13, "bonded": "C to 1 Ni and 1 Si"}, "top": {"eV_against_the_top_on_the_structures_mesh": 0.0, "parting_C1–H3_Å": 1.94, "bonded": "C to 1 Ni and 1 Si; H to 1 Ni"}, "after": {"eV_against_the_top_on_the_structures_mesh": -0.03, "parting_C1–H3_Å": 2.24, "bonded": "C to 1 Ni and 1 Si; H to 1 Ni and 1 Si"}}, "at_the_top": {"bonds_to_the_slab_Å": {"C1–Si(s)": [1.86], "C1–Ni(s)": [2.04], "H3–Ni(s)": [1.47]}, "own_bonds_Å": {"C1–H2": 1.1, "C1–H4": 1.09}, "bader_charge_e": -0.89, "bader_charges_e": {"C1": -0.84, "H2": 0.02, "H3": -0.08, "H4": 0.01}, "work_function_eV": {"the_layer_alone": 4.12, "with_it": 4.05}, "wavenumbers_cm-1": "404i 197 389 443 599 690 823 938 1349 2045 2978 3056", "to_the_nearest_spectators_Å": ["H4–H(l) 2.04", "H3–H(l) 2.11", "H4–H(l) 2.41"], "structure_Å": "C1 0.00 0.00 1.11; H2 -0.51 -0.50 1.94; H3 -1.75 0.84 1.07; H4 0.79 0.67 1.47; Si(s) 0.22 -1.07 -0.40; Ni(s) -1.22 0.83 -0.29; H(l) 2.57 0.24 2.35; H(l) -2.65 2.30 2.31; H(l) 2.06 2.67 1.87"}}, "run_times": ["a search for a fragment's layers with the learned potential PET-MAD (154 atoms): 2,962 s on 16 vCPUs (AMD EPYC).", "anneals by molecular dynamics, and relaxations with a learned potential, and not DFT (114 atoms): 121 s on one shared H100.", "relaxations with a learned potential, and not DFT (114 atoms): 2 s on one shared H100.", "rev-vdW-DF2 relaxation of a slab in our DFT code, 5 runs (114 atoms): 72 to 122 s each on 16 vCPUs (AMD EPYC).", "rev-vdW-DF2 single point on a slab in our DFT code, with a search for lower electronic states, 3 runs (114 to 118 atoms): 39 to 607 s each on 16 vCPUs (AMD EPYC, Intel Xeon).", "a search for a fragment's poses with the learned potential PET-MAD (94 atoms): 169 s on 16 vCPUs (AMD EPYC).", "a search for a step's saddles with the learned potential PET-MAD, 2 runs (94 to 118 atoms): 1,159 to 2,284 s each on 16 vCPUs (AMD EPYC, Intel Xeon).", "a search for a fragment's poses among spectators with the learned potential PET-MAD (118 atoms): 527 s on 16 vCPUs (Intel Xeon).", "rev-vdW-DF2 search for a saddle and its ends in our DFT code, with the learned potential PET-MAD choosing the steps (118 atoms): 851 s on 16 vCPUs (AMD EPYC).", "r²SCAN+rVV10 single point on a slab in our DFT code, with a search for lower electronic states, 2 runs (114 to 118 atoms): 222 to 242 s each on 16 vCPUs (AMD EPYC, Intel Xeon).", "optB88-vdW single point on a slab in our DFT code, with a search for lower electronic states, 2 runs (114 to 118 atoms): 71 to 85 s each on 16 vCPUs (AMD EPYC, Intel Xeon).", "RPBE single point on a slab in our DFT code, with a search for lower electronic states, 2 runs (114 to 118 atoms): 46 to 58 s each on 16 vCPUs (AMD EPYC).", "rev-vdW-DF2 force constants of an adsorbate by finite differences in our DFT code (118 atoms): 1,040 s on 16 vCPUs (Intel Xeon)."]}